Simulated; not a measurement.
{"formula": "ZnBeTe2", "space_group": "Pmn2_1", "property": "Seebeck coefficient against doping and temperature", "of": {"carriers": "electrons"}, "method": {"name": "Boltzmann equation at a constant relaxation time, on HSE06's bands with spin–orbit coupling, as our own script fitted them to its levels and r²SCAN's", "program": "The DFT code and BoltzTraP2 26.3.1", "known_error": "In our only tests with gaps over 1 eV in r²SCAN, on three oxides and TiCoSb, whose gaps reach 2.2 eV, it fell short of all 14 measured coefficients, typically by a third. Our checks add no k-points between the lines that a note describes, so a value can occasionally be off by several times what they show, above all where many bands cross near an edge, as in a supercell."}, "notes": ["Each mass is that of one parabolic band with as many electrons and the same conductivity or Seebeck coefficient.", "The values without an axis are for grains of all orientations side by side.", "While one sign of carrier conducts, the coefficient depends on how the relaxation time changes with energy, and not on its length. The second set of values has scattering in proportion to the density of states, which in doped crystals missed measurements by more, nearly always falling short, and sometimes had the wrong sign.", "Doping only moves the Fermi level in the static crystal's bands, which is crude at 10²¹ per cm³. Phonon drag and polarons are left out, and whether the crystal can be so doped or so heated isn't calculated.", "The remaining notes are on the crystal's structure and ground state.", "The gap in r²SCAN+rVV10 is typically 20 to 30% too narrow, by our tests.", "With spin–orbit coupling a gap in r²SCAN+rVV10 is usually too narrow, so it needn't be nearer the real one than the gap without."], "values": {"net_doping_per_cm3": [1e+18, 1e+19, 1e+20, 1e+21], "seebeck_coefficient_microvolt_per_K": {"300 K": [-432, -241, -108, -46], "600 K": [-562, -367, -198, -92], "900 K": [-649, -453, -269, -131]}, "seebeck_coefficient_with_scattering_by_density_of_states_microvolt_per_K": {"300 K": [-381, -188, -30, -16], "600 K": [-467, -271, -99, -33], "900 K": [-534, -338, -156, -52]}, "seebeck_coefficient_by_axis_microvolt_per_K": {"a": {"300 K": [-428, -237, -104, -50], "600 K": [-557, -363, -196, -97], "900 K": [-649, -453, -270, -136]}, "b": {"300 K": [-428, -235, -94, -42], "600 K": [-543, -348, -178, -85], "900 K": [-627, -430, -248, -122]}, "c": {"300 K": [-500, -312, -188, -50], "600 K": [-657, -460, -263, -98], "900 K": [-712, -513, -315, -138]}}, "conductivity_over_relaxation_time_1e18_per_ohm_m_s": {"300 K": [0.072, 0.72, 6.8, 57], "600 K": [0.067, 0.67, 6.5, 57], "900 K": [0.063, 0.63, 6.2, 56]}, "conductivity_over_relaxation_time_by_axis_1e18_per_ohm_m_s": {"a": {"300 K": [0.074, 0.73, 6.6, 55], "600 K": [0.066, 0.66, 6.2, 56], "900 K": [0.061, 0.61, 5.9, 55]}, "b": {"300 K": [0.13, 1.3, 11, 71], "600 K": [0.11, 1.1, 9.9, 71], "900 K": [0.094, 0.93, 8.8, 69]}, "c": {"300 K": [0.013, 0.13, 2.5, 45], "600 K": [0.025, 0.26, 3.3, 45], "900 K": [0.034, 0.35, 3.8, 44]}}, "fermi_level_above_the_conduction_band_bottom_eV": {"300 K": [-0.06, 0.0, 0.11, 0.34], "600 K": [-0.19, -0.07, 0.08, 0.32], "900 K": [-0.35, -0.17, 0.02, 0.3]}, "conductivity_mass_in_electron_masses": {"300 K": [0.39, 0.39, 0.42, 0.49], "600 K": [0.42, 0.42, 0.44, 0.49], "900 K": [0.45, 0.45, 0.46, 0.5]}, "seebeck_mass_in_electron_masses": {"300 K": [0.62, 0.63, 0.85, 1.6], "600 K": [0.85, 0.87, 1.0, 1.6], "900 K": [1.1, 1.1, 1.2, 1.7]}, "highest_power_factor_over_relaxation_time_1e10_W_per_m_K2_s": {"300 K": 12, "600 K": 49, "900 K": 96}, "doping_at_that_power_factor_per_cm3": {"300 K": 1e+21, "600 K": 1e+21, "900 K": 1e+21}, "seebeck_coefficient_at_that_power_factor_microvolt_per_K": {"300 K": -46, "600 K": -92, "900 K": -131}, "with_a_coefficient_of_at_least_100_microvolt_per_K": {"highest_power_factor_over_relaxation_time_1e10_W_per_m_K2_s": {"300 K": 8.9, "600 K": 45}, "doping_at_that_power_factor_per_cm3": {"300 K": 1e+20, "600 K": 8e+20}, "seebeck_coefficient_at_that_power_factor_microvolt_per_K": {"300 K": -101, "600 K": -101}}, "gap_of_these_bands_eV": 2.37}, "structure": {"cell": {"a": 4.134, "b": 8.298, "c": 5.859}, "sites": [["Zn", "2a", 0, 0.1342, 0], ["Be", "2a", 0, 0.6169, 0.0014], ["Te", "2a", 0, 0.3887, 0.2672], ["Te", "2a", 0, 0.8625, 0.229]], "relaxed_in": "r²SCAN+rVV10", "starting_structure": "a calculated one from the Alexandria database"}, "ground_state": {"method": "r²SCAN+rVV10", "program": "dft", "energy_above_hull_meV_per_atom": 13, "magnetic_order": "none"}, "notes_on_the_results": {"notes": ["The bands are r²SCAN's, corrected by a fit to HSE06's own levels at 57 k-points. Near the edges the fit misses a point that is left out of it by about 3 meV, on average.", "The bands have a gap of 2.37 eV, against a gap of 2.01 eV in r²SCAN with spin–orbit coupling.", "Within 0.3 eV of their bottom, the conduction bands have minima at Γ (one valley) and at the zone-boundary point k = (0.5, 0, 0) (one valley, shared by 2 bands, 0.13 eV higher). Here k is in the reciprocal axes of the conventional cell. Valleys with a barrier of under 15 meV between them count as one. Where two bands cross, the interpolation can make the crossing look like a valley.", "The sums count the calculated bands' states within 1.2 eV of the band edges, with BoltzTraP2's limit on the Fermi function's argument (fd._FD_XMAX) set to 60. For the second set, our script finds the mean squared velocity at each energy in bins of 0.005 meV, on up to eight randomly shifted k-meshes.", "BoltzTraP2 interpolated the bands from 938 k-points that symmetry leaves distinct, and misses further points near the edges by about 1 meV. The crystal's lattice planes lie up to 8.3 Å apart, so each k-point near a band edge was put on a line of 12 across the zone, at right angles to those planes. As a check, the sums were repeated with lines of half as many, and with a Fourier series that is smoother from one line to the next, each time with other random shifts. That changes the given tables of Seebeck coefficients and conductivities by 3% or less, with a coefficient's size taken as at least 86 μV/K and at most 500.", "The highest power factor is sought among the dopings of 10¹⁷ to 10²¹ per cm³ that give the coefficient the carriers' own sign, and leave the Fermi level within 0.5 eV of the gap. At 300, 600 and 900 K it is still rising at one of those limits. At 300 and 600 K its coefficient is under 100 μV/K in size, so the carriers' own conduction of heat would leave a poor thermoelectric."]}, "run_times": {"this_property": ["r²SCAN single point, 2 runs (8 atoms): 7 s (48 k-points) and 15 s (210 k-points) on 4 vCPUs (AMD EPYC).", "r²SCAN single point with band energies, 2 runs (8 atoms, 48 k-points): 13 s (bands at 18 k-points) and 26 s (bands at 87 k-points) on 4 vCPUs (AMD EPYC).", "r²SCAN+SOC single point with band energies, 9 runs (8 atoms, 48 k-points): from 17 s (bands at 48 k-points) to 79 s (bands at 137 k-points) on 16 vCPUs, summing to 7.6 min.", "r²SCAN+SOC single point with band energies, 3 runs (8 atoms, 48 k-points): from 22 s (bands at 4 k-points) to 25 s (bands at 7 k-points) on 4 vCPUs (AMD EPYC), summing to 72 s.", "Gaussian-process model of a hybrid's correction to the bands, 3 runs: 2 to 3 s each on 4 vCPUs (Intel Xeon), summing to 8 s.", "HSE06+SOC single point with band energies, 2 runs (8 atoms, 16 k-points, light settings): 3.7 min (bands at 20 k-points) and 4.4 min (bands at 28 k-points) on 16 vCPUs (AMD EPYC).", "BoltzTraP2, band interpolation and Boltzmann transport, 3 runs (8 atoms, 14 bands): from 31 s (938 irreducible k-points) to 45 s (744 irreducible k-points) on 4 vCPUs (Intel Xeon), summing to 1.9 min.", "BoltzTraP2, band interpolation and search for valleys (8 atoms, 14 bands, 396 irreducible k-points): 15 s on 4 vCPUs (Intel Xeon).", "Together these used 4.5 vCPU-hours."]}}